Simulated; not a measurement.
{"formula": "NbSnSb", "space_group": "Fddd", "property": "Mössbauer parameters", "of": {"nucleus": "121Sb"}, "method": {"name": "r²SCAN", "program": "dft", "known_error": "In our tests its isomer shifts missed 16 measured ones by 0.5 mm/s on average, and its quadrupole couplings missed 83 measured ones of various elements, three of them Sb's, by 10% in the median."}, "notes": ["The parameters are for atoms at rest. Velocities are for the γ ray of 37.13 keV. The coupling is eQVzz, for the ground level's tabulated quadrupole moment Q of −543 mb (Stone, IAEA, INDC(NDS)-0833, 2021).", "The isomer shift is against InSb, from the density at the nucleus by a straight line that is fitted to the measured shifts of 16 sites. In our tests that line put InSb itself at +0.47 mm/s, and not at zero. How well it ranks similar crystals hasn't been tested.", "Spin–orbit coupling is left out, which can move the gradients at and beside Sn and Sb. In our tests it moved some heavy elements' by next to nothing, and Bi's in Bi₂Se₃ by over half.", "The remaining notes are on the crystal's structure and ground state.", "r²SCAN puts grey tin, the reference for Sn, about 0.1 eV per atom too far below white tin, the metal (against the real difference in Mehl et al., arXiv:2010.07168). So a metal's formation energy can be about 0.1 eV too high for each Sn atom, as our fit to measured intermetallics also finds, with a wide scatter. That changes its energy above the hull only where elemental Sn is a competing phase."], "caution": "The crystal's structure or ground state is in some doubt; see the notes after the results.", "values": {"sites": {"Sb": {"isomer_shift_mm_per_s": -0.05, "quadrupole_coupling_mm_per_s": 6.66, "Vzz_1e21_V_per_m2": -15.2, "asymmetry": 0.71, "Vzz_axis": "at 90° to its shortest bond (to Sb)"}}}, "structure": {"origin_choice": 2, "cell": {"a": 5.531, "b": 9.882, "c": 19.506}, "sites": [["Nb", "16g", 0.125, 0.125, 0.2513], ["Sn", "16f", 0.125, 0.2937, 0.125], ["Sb", "16g", 0.125, 0.125, 0.5503]], "relaxed_in": "r²SCAN", "starting_structure": "a calculated one from the Alexandria database"}, "ground_state": {"method": "r²SCAN", "program": "dft", "energy_above_hull_meV_per_atom": 20, "magnetic_order": "none"}, "notes_on_the_results": {"notes": ["By Löwdin's projections, Sb's valence shell holds 1.60 s and 3.28 p electrons, of which the p orbital along the axis of Vzz holds 1.17 electrons, and the two across it 1.06 each on average. These counts move charge from anions to cations, so they compare only between sites with like neighbours, and to about 0.03 electron. In our tests an imbalance of under 0.2 electron followed the gradient poorly. In a few test crystals an s electron was worth about −19 mm/s of shift, and a p electron +1.", "The remaining notes are on the crystal's structure and ground state.", "Learned potentials relaxed some other structures of this formula and put them higher, and DFT didn't calculate them, so one may still be lower."]}, "run_times": {"this_property": ["r²SCAN single point with electric field gradients (12 atoms, 768 k-points): 19 s on 16 vCPUs (AMD EPYC).", "r²SCAN single point with electric field gradients (12 atoms, 324 k-points): 26 s on 4 vCPUs (AMD EPYC).", "r²SCAN single point (12 atoms, 324 k-points): 48 s on 4 vCPUs (AMD EPYC).", "Together these used 10 vCPU-minutes."]}}